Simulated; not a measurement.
{"title": "Te in place of As, by its depth in AlAs(110)", "sort": "surface segregation", "process": "epitaxy on AlAs from the vapour, or its doping, pretreatment or contamination", "equation": "Te (deep) + As (shallow) → Te (shallow) + As (deep)", "surface": "AlAs(110): unreconstructed, and the face of cleavage rather than the usual one of growth. It is clean.", "series": [{"series": "surface segregation, as the dopant changes (its sublattice: anion sites; crystal: AlAs; face: (110); cover: none)", "what_changes": "the dopant", "here": "Te"}, {"series": "surface segregation, as the crystal changes (dopant: Te; its sublattice: anion sites; face: (110); cover: none)", "what_changes": "the crystal", "here": "AlAs"}], "method": {"slab": "The slab has 9 atomic layers, and was built at the bulk's r²SCAN+rVV10 lattice constants. Its lowest layer is held, as is the underside's ending of H. The top's reconstruction and cover were chosen, and weren't tested against others. The dopant was relaxed from the lattice's sites, and from those with four neighbours in the lattice also with one bond stretched. No other form, such as an interstitial, was searched for. For this record DFT relaxed all but the 24 held atoms of the slab's 120 (Al₅₄As₅₃H₁₂Te), in a periodic cell of 12.02 by 11.33 Å at 90° (1.36 nm²) that is 30 Å high.", "dft": "Plane-wave PAW DFT in our DFT code, with a cutoff of 510 eV (around which the plane waves fade out), a 2×2 mesh of k-points shifted from Γ by 0.5 and 0.5 of a step, Gaussian smearing of 0.02 eV and a dipole correction. Structures were converged on r²SCAN+rVV10's own forces, to 0.03 eV/Å unless a doubt says otherwise, by our optimiser, in which a learned potential only chooses the next point. Each energy is then a single point with a search for lower electronic states, magnetic ones included. The values in HSE06-D3(BJ), rev-vdW-DF2 and RPBE are such single points on r²SCAN+rVV10's structures, and not those methods' own minima or saddles. RPBE has no dispersion term, so can put a state that dispersion binds, as it does a large adsorbed molecule, far too high.", "search": "Each slab was relaxed by DFT from the built lattice, with no search for rebuilt forms, so a lower form may exist.", "warnings": "The optimiser's points go through the program's interface for dynamics, which can warn of a trajectory's energy whenever the search jumps to an unrelated structure. A real change of electronic state at a given structure shows against its single point, and is then listed as a doubt."}, "known_errors": ["This sort of step missed our check against measurements. Against 6 measured segregation enthalpies on Si(001) and Ge(001), r²SCAN+rVV10 was off by 0.29 eV on average (53% of their mean size), and too low in 4. On the same structures the error was 0.30 eV (53%) in HSE06-D3(BJ), 0.26 eV (47%) in rev-vdW-DF2, 0.28 eV (51%) in RPBE. Of 9 differences over 0.3 eV between those cases, r²SCAN+rVV10 had the right sign in 8, and was off by 0.39 eV (72%) on average. The references are all one laboratory's, from growth that may not have reached equilibrium, and no compound was checked.", "On our structures, mostly of non-metals, VASP's single points repeated 133 of r²SCAN+rVV10's barriers to 0.008 eV on average (1% of their mean size), and 159 reaction energies to 0.012 eV (1%). A finer k-mesh moved such values by under 0.01 eV on average (under 1%), and by 0.17 eV at most.", "Segregation energies can depend more on the k-mesh than that average, where the dopant gives a carrier. A dopant can also give its carrier to the surface's own states, and its energy then needn't have levelled off by the deep reference's layer.", "Energies are electronic ones, extrapolated to no smearing, with no zero-point, thermal or entropy terms and no spin–orbit coupling. They hold for this slab and coverage, and the slab's size wasn't varied for this case."], "values": [{"quantity": "segregation energy to the top atomic layer", "definition": "The neutral slab's energy with the Te atom there, less that with it in the sixth atomic layer, so it's negative where the shallower site is favoured. There is one Te atom to 136 Å² of the face, so neither state is the dilute bulk's.", "eV": {"r²SCAN+rVV10": -1.01, "HSE06-D3(BJ)": -0.98, "rev-vdW-DF2": -0.92, "RPBE": -0.95}, "agreement": "The slab's 3 methods with dispersion agree on the sign, and span 0.09 eV, or 9% of r²SCAN+rVV10's value. RPBE, without dispersion, has the same sign as r²SCAN+rVV10."}, {"quantity": "segregation energy to the second atomic layer", "definition": "As for the value before, at this site.", "eV": {"r²SCAN+rVV10": -0.37, "HSE06-D3(BJ)": -0.35, "rev-vdW-DF2": -0.34, "RPBE": -0.38}, "agreement": "The slab's 3 methods with dispersion agree on the sign, and span 0.03 eV, or 8% of r²SCAN+rVV10's value. RPBE, without dispersion, has the same sign as r²SCAN+rVV10."}, {"quantity": "segregation energy to the third atomic layer", "definition": "As for the value before, at this site.", "eV": {"r²SCAN+rVV10": -0.4, "HSE06-D3(BJ)": -0.39, "rev-vdW-DF2": -0.38, "RPBE": -0.42}, "agreement": "The slab's 3 methods with dispersion agree on the sign, and span 0.02 eV, or 5% of r²SCAN+rVV10's value. RPBE, without dispersion, has the same sign as r²SCAN+rVV10."}, {"quantity": "segregation energy to the fourth atomic layer", "definition": "As for the value before, at this site.", "eV": {"r²SCAN+rVV10": -0.24, "HSE06-D3(BJ)": -0.23, "rev-vdW-DF2": -0.21, "RPBE": -0.25}, "agreement": "The slab's 3 methods with dispersion agree on the sign, and span 0.03 eV, or 12% of r²SCAN+rVV10's value. RPBE, without dispersion, has the same sign as r²SCAN+rVV10."}], "notes": ["HSE06-D3(BJ)'s values are less sure, since the program warned of the state “Te in the top atomic layer”, the state “Te in the second atomic layer”, the state “Te in the third atomic layer”, the state “Te in the fourth atomic layer” and the state “Te in the sixth atomic layer” (gap may close)."], "states": {"about": "All of these are r²SCAN+rVV10's, unless a key names another method. An atom's number is its place in the cell, and a bonded neighbour is any atom within about 1.3 times the sum of the covalent radii, which at a saddle can be a mere contact. Atoms' moments are Hirshfeld's. A slab's gap and edges are those of the whole thin slab at its k-points, surface states and underside included, so they aren't the material's own. Those points omit Γ, so they can overstate even the slab's gap, and serve only to compare states. The dipole is the whole cell's, and is positive where its positive end is on top.", "each": [{"state": "Te in the top atomic layer", "formula": "Al₅₄As₅₃H₁₂Te", "forms_relaxed_by_dft": 1, "bonded_neighbours_Å": {"Te4": "Al7 2.64, Al8 2.64, Al16 2.71"}, "bader_charges_e": {"Te4": -1.41}, "moments_muB": {"cell": 1.0, "Al8": 0.12, "Al7": 0.11}, "gap_eV": {"r²SCAN+rVV10": 0.34, "HSE06-D3(BJ)": 0.42}, "band_edges_from_the_vacuum_eV": {"r²SCAN+rVV10": {"highest_filled": -4.26, "lowest_empty": -3.92}, "HSE06-D3(BJ)": {"highest_filled": -4.19, "lowest_empty": -3.78}}, "dipole_e_Å": 0.13, "positions_Å": "Te4 2.00 4.06 23.62; Al7 -0.20 5.19 22.72; Al8 4.21 5.18 22.71; Al16 2.00 2.69 21.29"}, {"state": "Te in the second atomic layer", "formula": "Al₅₄As₅₃H₁₂Te", "forms_relaxed_by_dft": 2, "bonded_neighbours_Å": {"Te20": "Al8 2.66, Al32 2.69, Al23 2.71, Al22 2.71"}, "bader_charges_e": {"Te20": -1.51}, "moments_muB": {"cell": 1.0}, "gap_eV": {"r²SCAN+rVV10": 0.32, "HSE06-D3(BJ)": 0.39}, "band_edges_from_the_vacuum_eV": {"r²SCAN+rVV10": {"highest_filled": -4.4, "lowest_empty": -4.08}, "HSE06-D3(BJ)": {"highest_filled": -4.33, "lowest_empty": -3.93}}, "dipole_e_Å": -0.01, "positions_Å": "Al8 4.01 4.86 22.94; Te20 4.01 7.00 21.36; Al22 1.84 8.62 21.45; Al23 6.17 8.62 21.45; Al32 4.01 5.46 19.16"}, {"state": "Te in the third atomic layer", "formula": "Al₅₄As₅₃H₁₂Te", "forms_relaxed_by_dft": 2, "bonded_neighbours_Å": {"Te28": "Al40 2.67, Al32 2.68, Al31 2.68, Al16 2.76"}, "bader_charges_e": {"Te28": -1.5}, "moments_muB": {"cell": 1.0}, "gap_eV": {"r²SCAN+rVV10": 0.28, "HSE06-D3(BJ)": 0.37}, "band_edges_from_the_vacuum_eV": {"r²SCAN+rVV10": {"highest_filled": -4.38, "lowest_empty": -4.1}, "HSE06-D3(BJ)": {"highest_filled": -4.32, "lowest_empty": -3.95}}, "dipole_e_Å": -0.18, "positions_Å": "Al16 2.00 2.65 21.68; Te28 2.00 4.14 19.36; Al31 -0.17 5.71 19.31; Al32 4.18 5.71 19.31; Al40 2.00 2.64 17.15"}, {"state": "Te in the fourth atomic layer", "formula": "Al₅₄As₅₃H₁₂Te", "forms_relaxed_by_dft": 2, "bonded_neighbours_Å": {"Te44": "Al56 2.67, Al46 2.68, Al47 2.68, Al32 2.72"}, "bader_charges_e": {"Te44": -1.49}, "moments_muB": {"cell": 1.0, "Al8": 0.12}, "gap_eV": {"r²SCAN+rVV10": 0.29, "HSE06-D3(BJ)": 0.36}, "band_edges_from_the_vacuum_eV": {"r²SCAN+rVV10": {"highest_filled": -4.47, "lowest_empty": -4.18}, "HSE06-D3(BJ)": {"highest_filled": -4.4, "lowest_empty": -4.04}}, "dipole_e_Å": -0.33, "positions_Å": "Al32 4.01 5.42 19.57; Te44 4.01 6.99 17.34; Al46 1.83 8.56 17.34; Al47 6.18 8.56 17.34; Al56 4.01 5.47 15.15"}, {"state": "Te in the sixth atomic layer", "formula": "Al₅₄As₅₃H₁₂Te", "forms_relaxed_by_dft": 2, "bonded_neighbours_Å": {"Te68": "Al80 2.66, Al70 2.68, Al71 2.68, Al56 2.70"}, "bader_charges_e": {"Te68": -1.5}, "moments_muB": {"cell": 1.0}, "gap_eV": {"r²SCAN+rVV10": 0.16, "HSE06-D3(BJ)": 0.24}, "band_edges_from_the_vacuum_eV": {"r²SCAN+rVV10": {"highest_filled": -4.37, "lowest_empty": -4.21}, "HSE06-D3(BJ)": {"highest_filled": -4.31, "lowest_empty": -4.07}}, "dipole_e_Å": -0.62, "positions_Å": "Al56 4.01 5.44 15.54; Te68 4.01 7.00 13.34; Al70 1.82 8.56 13.32; Al71 6.19 8.56 13.32; Al80 4.01 5.46 11.17"}]}, "run_times": ["r²SCAN+rVV10 relaxation in our DFT code, with the learned potential PET-MAD choosing the steps, 9 runs (120 atoms): 627 to 1,690 s each on 16 vCPUs (AMD EPYC, Intel Xeon).", "r²SCAN+rVV10 single point in our DFT code, with a search for lower electronic states, 9 runs (120 atoms): 235 to 757 s each on 16 vCPUs (AMD EPYC, Intel Xeon).", "rev-vdW-DF2 single point in our DFT code, with a search for lower electronic states, 5 runs (120 atoms): 176 to 679 s each on 16 vCPUs (AMD EPYC, Intel Xeon).", "RPBE single point in our DFT code, with a search for lower electronic states, 5 runs (120 atoms): 114 to 359 s each on 16 vCPUs (AMD EPYC).", "HSE06-D3(BJ) single point in our DFT code, with a search for lower electronic states, 5 runs (120 atoms): 448 to 970 s each on 32 vCPUs (AMD EPYC, Intel Xeon)."]}